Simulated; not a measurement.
{"formula": "Bi2Se2IBr", "space_group": "P3m1", "property": "effective masses", "method": {"name": "r²SCAN+rVV10 without spin–orbit coupling or phonons, as the bare bands' conductivity masses, averaged over each edge's carriers at 300 K", "program": "The DFT code and BoltzTraP2 26.3.1", "known_error": "In our tests on two lead chalcogenides, of whose gaps spin–orbit coupling takes much, masses without it were about four times the measured ones or more."}, "notes": ["A carrier's mass is the harmonic mean over directions.", "The distance to the next band is the least at one k-point, among the states within 0.1 eV of the edge.", "Coordinates of k are in the reciprocal axes of the conventional cell.", "The remaining notes are on the crystal's structure and ground state.", "The ground state's two gaps alone don't show whether spin–orbit coupling has inverted the bands.", "Without spin–orbit coupling, the gap in r²SCAN+rVV10 of a compound of Pb, Bi or Po can be far wider than the real one, as it is in PbTe and Bi₂Te₃.", "With spin–orbit coupling a gap in r²SCAN+rVV10 is usually too narrow, unless the bands are inverted, so it needn't be nearer the real one than the gap without."], "caution": "Some of these results are doubtful; see the notes after them.", "structure": {"cell": {"a": 4.17, "c": 13.2}, "sites": [["Bi", "1a", 0, 0, 0], ["Bi", "1b", "1/3", "2/3", 0.4814], ["Se", "1a", 0, 0, 0.3667], ["Se", "1b", "1/3", "2/3", 0.8845], ["I", "1c", "2/3", "1/3", 0.6459], ["Br", "1c", "2/3", "1/3", 0.1438]], "relaxed_in": "r²SCAN+rVV10", "starting_structure": "a calculated one from the Open Quantum Materials Database"}, "values": {"electron_mass_mₑ": 0.46, "electron_masses_by_direction_mₑ": {"in the ab plane": 0.31, "along c": 11}, "electron_density_of_states_mass_mₑ": 0.71, "effective_density_of_conduction_states_at_300_K_per_cm3": 1.5e+19, "conduction_bottom_at": "Γ", "distance_to_the_next_conduction_band_eV": 0.55, "hole_mass_mₑ": 1.7, "hole_masses_by_direction_mₑ": {"in the ab plane": 1.4, "along c": 3.4}, "hole_density_of_states_mass_mₑ": 5.4, "effective_density_of_valence_states_at_300_K_per_cm3": 3.1e+20, "valence_top_at": "near k = (0.1, 0, 0.08)", "distance_to_the_next_valence_band_eV": 0.17}, "ground_state": {"method": "r²SCAN+rVV10", "program": "dft", "energy_above_hull_meV_per_atom": 10, "magnetic_order": "none"}, "notes_on_the_results": {"notes": ["Spin–orbit coupling, which is left out, takes much of HSE06's gap, so the real masses may be far from these, and even several times lighter."]}, "run_times": {"this_property": ["r²SCAN+rVV10 single point with band energies, 2 runs (6 atoms, 72 k-points): 10 s (bands at 1 k-point) and 23 s (bands at 50 k-points) on 4 vCPUs (Intel Xeon).", "r²SCAN+rVV10 single point with band energies, 4 runs (6 atoms, 72 k-points): from 6 s to 16 s (both of those: bands at 320 k-points) on 16 vCPUs, summing to 42 s.", "BoltzTraP2, band interpolation and Boltzmann transport (6 atoms, 3 bands, 433 irreducible k-points): 7 s on 4 vCPUs (Intel Xeon).", "Together these used 14 vCPU-minutes."]}}